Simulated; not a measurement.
{"formula": "Sn2Si2O7", "space_group": "P-1", "property": "band gap under pressure", "method": {"name": "r²SCAN, from cells of slightly less and more volume with the shape and atoms relaxed, at 0 K", "program": "dft", "known_error": "In our tests of r²SCAN on nine mostly stiff crystals without moments, the gap's dE/d ln V was on average 1.0 eV from the measured one and its dE/dP 7 meV per GPa, though a soft crystal's error per GPa can be many times that."}, "notes": ["The slopes leave out spin–orbit coupling, which can change them.", "The remaining notes are on the crystal's structure and ground state.", "The gap in r²SCAN is typically 20 to 30% too narrow, by our tests."], "caution": "Some of these results are doubtful; see the notes after them.", "structure": {"cell": {"a": 6.619, "b": 6.682, "c": 12.804, "alpha": 80.32, "beta": 84.9, "gamma": 82.83}, "sites": [["Sn", "2i", 0.0655, 0.2563, 0.3812], ["Sn", "2i", 0.1563, 0.7422, 0.8592], ["Sn", "2i", 0.3476, 0.5802, 0.15], ["Sn", "2i", 0.4232, 0.8098, 0.36], ["Si", "2i", 0.0593, 0.2151, 0.7022], ["Si", "2i", 0.149, 0.2241, 0.9258], ["Si", "2i", 0.3551, 0.1056, 0.1278], ["Si", "2i", 0.4324, 0.7115, 0.6291], ["O", "2i", 0.0587, 0.5717, 0.2701], ["O", "2i", 0.0718, 0.7474, 0.0114], ["O", "2i", 0.1022, 0.8982, 0.3507], ["O", "2i", 0.1179, 0.0888, 0.8287], ["O", "2i", 0.1473, 0.2275, 0.1794], ["O", "2i", 0.2176, 0.7624, 0.7006], ["O", "2i", 0.2368, 0.4365, 0.8789], ["O", "2i", 0.2718, 0.2228, 0.6328], ["O", "2i", 0.3062, 0.0871, 0.0069], ["O", "2i", 0.3618, 0.714, 0.5128], ["O", "2i", 0.4092, 0.8783, 0.1954], ["O", "2i", 0.4129, 0.1204, 0.3633], ["O", "2i", 0.4554, 0.7641, 0.8727], ["O", "2i", 0.4519, 0.5116, 0.3207]], "relaxed_in": "r²SCAN", "starting_structure": "a calculated one from the Materials Project"}, "values": {"gap_slope_with_pressure_meV_per_GPa": null, "gap_slope_with_log_volume_eV": null, "least_direct_gap_slope_with_log_volume_eV": null, "hydrostatic_bulk_modulus_GPa": 101}, "ground_state": {"method": "r²SCAN", "program": "dft", "energy_above_hull_meV_per_atom": 88, "band_gap_eV": 3.27, "band_gap_with_spin_orbit_eV": 3.26, "magnetic_order": "none"}, "notes_on_the_results": {"notes": ["With 2% less and more volume (steps of 0.02 in ln V), and the shape and atoms relaxed, the pressure changes by +2.08 and −1.94 GPa, which is a bulk modulus of 101 GPa. Each 1% of volume changes a by 0.27%, b by 0.36% and c by 0.42%, and the angles too.", "The r²SCAN gap changes by +61 meV when squeezed and by −95 meV when stretched. Those make no single slope. The squeezed side alone gives a dE/d ln V of −3.04 eV and the stretched side −4.73, and neither counts as a result.", "The least direct gap changes by +46 meV when squeezed and by −75 meV when stretched. Those make no single slope. The squeezed side alone gives a dE/d ln V of −2.32 eV and the stretched side −3.73, and neither counts as a result."]}, "run_times": {"this_property": ["r²SCAN relaxation in a fixed cell, 11 runs (44 atoms, 90 k-points): from 82 s (5 steps) to 2.9 min (9 steps) on 16 vCPUs (AMD EPYC), summing to 23 min.", "r²SCAN single point with band energies, 3 runs (44 atoms): from 34 s (18 k-points, bands at 63 k-points) to 35 s (24 k-points, bands at 63 k-points) on 16 vCPUs (AMD EPYC), summing to 1.7 min.", "Together these used 6.7 vCPU-hours."]}}